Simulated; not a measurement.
{"formula": "ReI3", "space_group": "P2_1/m", "property": "point defect", "of": {"defect": "interstitial H"}, "method": {"name": "r²SCAN+rVV10 supercell at one k-point, searched from several starting structures in PBEsol, corrected for its size, and set against HSE06's band edges", "program": "VASP 6.6.1, with our DFT code for the band edges and the permittivity, and pydefect 0.10.1 for the correction"}, "notes": ["Charges from +1 to −1 were calculated, in a supercell of 48 atoms whose images lie 10.5 Å apart. There, at one mean-value k-point, away from Γ, VASP relaxed 14 defect structures with PBEsol, and then, with r²SCAN+rVV10, the best at each charge that the defect held. A relaxation stops, often at its first step in the second functional, once it is predicted to gain under 4 meV more in the first or 8 meV in the second, and that gain is counted. One that runs out of steps may have up to 50 meV left. The size correction (after Kumagai and Oba) uses a static permittivity of 6.1 to 7.9 by axis.", "H₂ is taken as no richer than at 1000 K and 1 bar, and all else is at 0 K. Steam and hydrogen's other gaseous compounds are counted only as solids at 0 K, so in a crystal that hydrogen reduces easily the true formation energy is higher.", "Only its likeliest places were calculated, so a lower one may have been missed. Only the nearest neighbours are listed, so longer bonds may be left out."], "caution": "Some of these results are doubtful; see the notes after them.", "structure": {"cell": {"a": 8.826, "b": 11.366, "c": 9.31, "beta": 109.68}, "sites": [["Re", "2e", 0.1743, 0.25, 0.364], ["Re", "4f", 0.1697, 0.1411, 0.1385], ["I", "2e", 0.1546, 0.25, 0.8694], ["I", "2e", 0.4613, 0.25, 0.5634], ["I", "2e", 0.8909, 0.25, 0.3932], ["I", "4f", 0.1535, 0.5907, 0.9832], ["I", "4f", 0.1719, 0.0082, 0.3868], ["I", "4f", 0.4758, 0.0899, 0.1947]], "relaxed_in": "r²SCAN+rVV10", "starting_structure": "a calculated one from the Materials Project"}, "values": {"host_band_gap_eV": 1.33, "stable_charges": null, "transition_levels": [{"charges": "+1/0", "above_valence_band_eV": null, "below_conduction_band_eV": null}, {"charges": "0/-1", "above_valence_band_eV": 0.94, "below_conduction_band_eV": 0.39}], "formation_energy_with_fermi_level_at_valence_band_top_eV": {"+1": null, "0": 1.6, "-1": 2.54}, "formation_energy_with_fermi_level_in_mid_gap_eV": null, "growth_for_these_energies": {"favours_the_defect": "most", "chemical_potentials_from_elements_at_0_K_eV": {"H": -0.71}, "in_equilibrium_with": ["H₂ gas at 1000 K and 1 bar"]}, "unpaired_electrons": {"+1": 0, "0": 1, "-1": 0}}, "ground_state": {"method": "r²SCAN+rVV10", "program": "our DFT code", "energy_above_hull_meV_per_atom": 0, "magnetic_order": "none"}, "notes_on_the_results": {"notes": ["Aligned by the mean electrostatic potential, HSE06's valence-band top lies 0.36 eV below r²SCAN+rVV10's, and its conduction-band bottom 0.03 eV above r²SCAN+rVV10's, whose gap is 0.94 eV with the supercell's settings. These values leave out spin–orbit coupling, which narrows the ground state's gap by 0.05 eV. Unless it is said below, a deep level stays put while those edges move, so its depth changes by that edge's shift.", "At a charge of +1, it has 2 Re at 1.77 to 1.87 Å. At a charge of 0, with one unpaired electron and 82% of the atoms' spin on three Re, it has 2 Re at 1.75 to 1.85 Å. At a charge of −1, it has 1 Re at 1.70 Å.", "The following capture's numbers are only for information, and aren't settled, since the energy of one of its two charges isn't. At a charge of 0 the defect can capture a hole from the valence-band top, which frees 0.67 eV. The atoms then move, by 1.8 amu^½ Å in mass-weighted distance, and give 0.06 eV to phonons, so the emission peaks at 0.61 eV. They relax too little within the cell for the phonons' energy to be told from noise, but by a classical estimate the band is 0.13 eV wide at half its height at 300 K. As it came, that energy is 27 meV, for a Huang–Rhys factor of 2.3, which is only for information. The two states' parabolas cross 1.5 eV up, which is the classical barrier to capture without light. Any error in HSE06's gap passes into these energies. With so little relaxation the barrier can't be told from noise either. In our tests in GaN, this method's emission peaks were 0.15 to 0.9 eV too low.", "This method gives each carrier all of its band edge's move from r²SCAN to HSE06, or none of it, though a carrier may really take a part. Carriers that several atoms near the defect share are given none, which may leave the calculated state too low at a charge of +1. So the energy at a charge of +1 turns on that, and isn't settled. That leaves the list of stable charges and the level (+1/0) unsettled.", "These numbers aren't settled, and are only for information. The charges that came out stable are +1, 0 and −1. With the Fermi level at the valence-band top, the formation energy came out at 0.94 eV at a charge of +1. Counted from the valence-band top, the runs put the level (+1/0) at 0.67 eV. In mid-gap the formation energy came out at 1.60 eV.", "The remaining notes are on the crystal's structure and ground state.", "At its size, the gap in r²SCAN+rVV10 is typically 20 to 40% too narrow, by our tests, and can be under half the real one."], "on_the_method": {"known_error": "This sort of defect wasn't checked systematically, but donors' levels deeper than 0.1 eV were 0.4 eV from measured ones on average, and anion vacancies' 0.6 eV; formation energies were 0.5 eV off for Schottky and Frenkel pairs, nearly all in halides, and a like calculation of neutral oxygen vacancies was 0.8 eV off."}}, "run_times": {"this_property": ["Our DFT code, r²SCAN single point (24 atoms, 12 k-points): 35 s on 4 vCPUs (AMD EPYC).", "Our DFT code, r²SCAN single point (24 atoms, 48 k-points): 25 s on 16 vCPUs (AMD EPYC).", "Our DFT code, r²SCAN single point with band energies, 3 runs (24 atoms): from 20 s (24 k-points, bands at 4 k-points) to 80 s (36 k-points, bands at 71 k-points) on 16 vCPUs (AMD EPYC), summing to 2.1 min.", "Our DFT code, HSE06 single point with band energies (24 atoms, 8 k-points, bands at 3 k-points): 5.8 min on 32 vCPUs (AMD EPYC).", "Our DFT code, HSE06 single point (24 atoms, 8 k-points): 5.7 min on 32 vCPUs (AMD EPYC).", "Our DFT code, r²SCAN DFPT Γ-point phonons, permittivity and Born charges with their ground state (24 atoms, 36 k-points, further k-points of its own for the field's response): 5.8 min on 16 vCPUs (AMD EPYC).", "pydefect, finite-size charge corrections, 16 runs: 2 to 3 s each on 4 vCPUs, summing to 38 s.", "Its runs, timed or not, include those on the perfect crystal, and any on an element, but not those behind its hull of competing phases."]}}